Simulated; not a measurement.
{"formula": "HoCd2", "space_group": "P6/mmm", "property": "orbital make-up of the electronic states", "method": {"name": "r²SCAN, with Löwdin's projections of the states", "program": "our DFT code", "known_error": "In our tests on 61 crystals, our DFT code and VASP agreed within 0.05 eV on a centre and 1 point on a share nine times in ten, but another choice of orbitals often changes a share by 10 to 60% of itself, and typically moves a centre by 0.1 eV, or by 0.3 for an early metal's d and 0.7 for a metal's p."}, "notes": ["Our DFT code projects the states on free atoms' orbitals, made orthogonal by Löwdin's method, and our own script averages over energy, so counts and shares are approximate.", "A shell's centre is the mean energy of the middle 80% of its filled states, over all its element's atoms, and its marks are the means around their 10% and 90% points. Its count includes its share of the bonds, so a formally empty shell has one too.", "In our tests against measurement (in arXiv:1505.05245 and arXiv:2007.11150), r²SCAN put the d states of Zn and Cd 1.6 to 3.2 eV too high.", "Energies are from the Fermi level, and states are counted down to −17 eV. A shell may have gaps between its marks, so its centre is a mean and needn't be a level. Weight in a distant band can pull a mark far out, and the centre too.", "Densities of states are of both spins, and are converged to about 5%, except beside narrow peaks and in dips. Those at the Fermi level are averaged over about 0.1 eV, so beside a steep edge they take in its tail.", "The rest of the states lies in shells that aren't named, such as most elements' outer s, or in no orbital, as between the atoms. Most metals' empty p shells aren't projected on, so their neighbours' counts and shares take in part of that weight.", "The d shell of Ho is wide enough to take in part of the neighbours' states, so its weight in the filled states and at the Fermi level can be too high.", "The remaining notes are on the crystal's structure and ground state.", "Ho is calculated as trivalent, with its 4f electrons held in the core, so their moment and levels are left out. Its PAW file is pslibrary's, regenerated with an added f projector that was set by agreement with VASP."], "caution": "The crystal's structure or ground state is in some doubt; see the notes after the results.", "structure": {"cell": {"a": 4.887, "c": 3.447}, "sites": [["Ho", "1a", 0, 0, 0], ["Cd", "2d", "1/3", "2/3", 0.5]], "relaxed_in": "r²SCAN", "starting_structure": "a calculated one from the Materials Project"}, "values": {"filled_shells": {"Ho 5d": {"electrons_per_atom": 2.6, "centre_eV": -1.77, "lower_mark_eV": -5.4, "upper_mark_eV": -0.2}, "Cd 4d": {"electrons_per_atom": 9.9, "centre_eV": -9.07, "lower_mark_eV": -9.6, "upper_mark_eV": -8.5}}, "states_at_the_fermi_level_per_eV_per_atom": 0.64, "mean_states_per_eV_per_atom_in_ranges_from_the_fermi_level": {"−1.5 to 0 eV": 0.59, "−0.3 to 0 eV": 0.59, "0 to 0.3 eV": 0.71, "0 to 1.5 eV": 0.5}, "shares_at_the_fermi_level_percent": {"Ho 5d": 69, "Cd 4d": 2, "the rest": 29}, "states_at_the_fermi_level_per_eV_per_atom_of_its_element": {"Ho 5d": 1.32, "Cd 4d": 0.016}}, "ground_state": {"method": "r²SCAN", "program": "our DFT code", "energy_above_hull_meV_per_atom": 0, "magnetic_order_without_4f_moments": "none"}, "notes_on_the_results": {"notes": ["Within 1.5 eV of the Fermi level the density of states, per eV and atom and averaged over about 0.1 eV, is highest (0.79) at +0.30 eV. It stays above half of that from −1.48 to +0.93 eV. Within 1.5 eV of the Fermi level it is lowest (0.25) at the upper end of that range.", "The remaining notes are on the crystal's structure and ground state.", "Learned potentials relaxed some other structures of this formula and put them higher, and DFT didn't calculate them, so one may still be lower."]}, "run_times": {"this_property": ["Our DFT code, r²SCAN single point with density of states (3 atoms, 810 k-points, 4,864-point k-mesh for the density of states): 17 s on 4 vCPUs (AMD EPYC)."]}}